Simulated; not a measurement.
{"fragment": "CH3NCH", "formula": "C2H4N", "face": "δ-Ni₂Si(100)", "about": "Part of a network of reactions for the thermal atomic layer deposition of Ni2Si on itself. The slab was cut from the crystal at rev-vdW-DF2's lattice (a = 5.016, b = 3.715, c = 7.040 Å), and is 6.9 Å thick, with its lowest 44% of atoms held and Ni outermost. In rev-vdW-DF2 it had the lowest surface energy, by only 1 to 3%, of 57 endings of 9 low-index faces that aren't polar, each in its smallest cell, at chemical potentials midway between those of the film's equilibria with its two neighbouring solids. In rev-vdW-DF2's tests of this slab with Cl, CO and an adatom, a finer k-mesh than the energies' moved an energy of adsorption by up to 0.007 eV (0.5%), a wider cell (where the site was the same) by 0.009 eV (0.7%), and more held layers by 0.07 eV (5.0%), where the percentages are of those energies' mean size. The film is taken to be this form of the crystal, though it may grow in another, or be amorphous.", "method": "Plane-wave PAW DFT. rev-vdW-DF2 made the structures and vibrations, from starts that learned potentials proposed, and r²SCAN+rVV10, optB88-vdW and RPBE are single points on those structures. optB88-vdW is close kin to rev-vdW-DF2, so their agreement shows little, and RPBE has no dispersion, so it binds large fragments too weakly. A star marks what is adsorbed. Each fragment is alone in its cell on a clean face, where a film that grows is crowded and rough. Energies are electronic, with no zero-point energy unless they say so. The slab is Ni48Si24, with its lowest 32 atoms held, in a cell of 1.05 nm² by 25 Å, with a dipole correction. Its k-mesh is 2×2 shifted for structures and 3×3 for energies, which are extrapolated from a Gaussian smearing of 0.2 eV. Each energy had a search for lower electronic states. rev-vdW-DF2's also tested for a magnet, and the other methods have spin only where it found one. Free molecules and solids were relaxed in rev-vdW-DF2 too, in cells and meshes of their own, and each method has one cutoff for them and the slab. Atoms count as bonded within 1.22 times the sum of their covalent radii plus 0.1 Å, and hollows of different stacking aren't told apart. Wavenumbers are with the slab held still, so by the reduced mass the stretch of a bond to one of its atoms is too low, by up to about half where that atom is much the lighter.", "search": "The learned potential PET-MAD relaxed 112 starts, which were made by docking it at random sites. It then tried 64 changes to the lowest. Another learned potential relaxed 144 more starts. DFT relaxed 2 of the proposed structures.", "known_errors": ["Against 9 binding energies of H, O and small molecules on Ru, Rh and Ir, derived from measurements, the mean absolute error was 0.33 eV (29% of the mean size) in rev-vdW-DF2, 0.49 (43%) in r²SCAN+rVV10, 0.33 (29%) in optB88-vdW and 0.29 (25%) in RPBE. In rev-vdW-DF2, all of them were too strong. RPBE's error is mostly that of NH₃ and two alkanes, which it binds too weakly or not at all. In rev-vdW-DF2, 7 differences between them of over 0.2 eV (0.61 on average) were 25% off, and 100% had the right sign. So rev-vdW-DF2 missed our pass mark (0.2 eV and 25%, with differences under 50% off and 85% right in sign). Trends between faces are barely tested. No measured case had a halogen, a precursor or a large ligand, or was on Mo or a compound.", "A random 75 early fragments were searched again, about three times as hard and from another seed. In rev-vdW-DF2 that found a state over 0.1 eV lower (3% of a mean formation energy) in 6 of them, by at most 0.8 eV. The larger ones among them had had about 50 to 65 starts on PET-MAD, where later ones have 112."], "formation_energy_eV": {"reaction": "2 CH4(g) + NH3(g) → CH3NCH* + 3.5 H2(g)", "rev-vdW-DF2": 1.86, "r²SCAN+rVV10": 2.09, "optB88-vdW": 1.83, "RPBE": 2.8, "range": "0.97 eV, 45% of their mean size (0.26 eV without RPBE)", "signs": "agree"}, "in_rev-vdW-DF2": {"bonded": "C to 1 Ni; N to 1 Ni", "bonds_to_the_slab_Å": {"C1–Ni(s)": [1.88], "N3–Ni(s)": [1.93]}, "own_bonds_Å": {"C1–H2": 1.11, "C1–N3": 1.3, "N3–C4": 1.46, "C4–H5": 1.1, "C4–H6": 1.1, "C4–H7": 1.1}, "bader_charge_e": -0.3, "bader_charges_e": {"C1": 0.42, "H2": 0.02, "N3": -1.14, "C4": 0.32, "H5": 0.03, "H6": 0.03, "H7": 0.01}, "work_function_eV": {"clean": 4.95, "with_it": 4.39}, "d_band_centre_of_the_bonded_atoms_when_clean_eV": -1.33, "largest_move_of_a_slab_atom_Å": 0.25, "wavenumbers_cm-1": "54 146 176 207 276 322 354 648 816 961 1087 1093 1230 1372 1418 1433 1494 2847 2915 2996 3000", "poses_and_their_eV_above_it_on_the_structures_mesh": [["C to 1 Ni; N to 1 Ni", 0.0], ["C to 1 Ni; N to 1 Ni", 0.31]], "structure_Å": "C1 0.00 0.00 1.59; H2 -0.48 0.26 2.56; N3 0.95 -0.88 1.66; C4 1.35 -1.46 2.95; H5 1.20 -2.55 2.92; H6 2.42 -1.27 3.11; H7 0.77 -1.02 3.77; Ni(s) -0.67 0.87 0.06; Ni(s) 1.84 -1.52 0.07"}, "run_times": ["a search for a fragment's poses with the learned potential PET-MAD (79 atoms): 1,458 s on 16 vCPUs (Intel Xeon).", "relaxations with a learned potential, and not DFT (79 atoms): 25 s on one shared H100.", "rev-vdW-DF2 relaxation of a slab, 3 runs (72 to 79 atoms): 23 to 105 s each on 16 vCPUs (AMD EPYC).", "rev-vdW-DF2 single point on a slab, with a search for lower electronic states, 3 runs (72 to 79 atoms): 17 to 366 s each on 16 vCPUs (AMD EPYC).", "r²SCAN+rVV10 single point on a slab, with a search for lower electronic states, 2 runs (72 to 79 atoms): 100 to 133 s each on 16 vCPUs (AMD EPYC).", "optB88-vdW single point on a slab, with a search for lower electronic states, 2 runs (72 to 79 atoms): 37 to 44 s each on 16 vCPUs (AMD EPYC).", "RPBE single point on a slab, with a search for lower electronic states, 2 runs (72 to 79 atoms): 30 to 35 s each on 16 vCPUs (AMD EPYC).", "rev-vdW-DF2 force constants of an adsorbate by finite differences in the DFT code, 2 runs (79 atoms): 314 to 344 s each on 16 vCPUs (AMD EPYC)."]}